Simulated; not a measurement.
{"formula": "VMoO5", "space_group": "Cm", "property": "phonon spectrum", "method": {"name": "harmonic phonons by finite displacements in r²SCAN+U", "program": "The DFT code for the forces and phonopy 4.13 for the interpolation, with our own scripts for the force constants and sums", "known_error": "In our tests of r²SCAN on magnetic insulators, mostly with a U, the highest optical frequency at Γ, without any longitudinal shift, was typically 1% from the measured one and at worst 35% (17 crystals), and the entropy, which lacks the spins' part, up to 22% too low (4)."}, "notes": ["The force constants are from frozen waves at 8 distinct wavevectors, on a superlattice that is at least 7 Å across.", "Its magnetic state has less symmetry than its space group, as has any distortion that comes with it, which can split modes, and where it makes two kinds of one named point, the softer is listed.", "The LO–TO splitting is from Born charges and ε∞ found by perturbation theory with PBEsol+U, on the crystal as relaxed in PBEsol+U, with a U of 4.38 eV on Mo and 2.4 eV on V, so the longitudinal modes and the highest frequency are less sure than the rest.", "The optical frequencies at Γ are without the shift of the longitudinal modes.", "The sums over the modes are given whether or not the crystal survives to each temperature, and leave out anharmonicity, thermal expansion and the spins' part.", "An instability between the calculated wavevectors could be missed, as could a weak one to a uniform strain.", "The Debye temperature is that of a Debye spectrum with the same mean frequency, and can lie far from the usual one, which rests on the sound waves.", "A negative frequency is an imaginary one.", "Wavevectors q are in the reciprocal axes of the conventional cell.", "The remaining notes are on the crystal's structure and ground state.", "r²SCAN+U can choose the wrong magnetic order, or give one to a crystal that really has none.", "A U can give moments to a compound with one d electron that really has none, as it does the metal SrVO₃, and VO₂, whose ions really pair."], "caution": "Some of these results are doubtful; see the notes after them.", "values": {"has_imaginary_modes": false, "highest_frequency_cm-1": 1000, "optical_frequencies_at_gamma_cm-1": [108, 174, 213, 231, 262, 285, 303, 323, 330, 375, 404, 469, 483, 559, 657, 790, 852, 951], "highest_longitudinal_frequency_at_gamma_cm-1": 998, "frequencies_at_zone_boundary_cm-1": {"q = (0, 0, 1/2)": [64, 66, 132, 145, 182, 206, 209, 267, 274, 297, 320, 348, 366, 436, 466, 481, 599, 660, 806, 868, 953], "q = (1, 0, 1/2)": [66, 68, 152, 160, 205, 212, 221, 263, 268, 294, 330, 348, 362, 404, 477, 485, 564, 659, 851, 852, 994], "q = (1, 0, 0)": [73, 97, 142, 170, 188, 208, 219, 268, 284, 287, 311, 314, 374, 412, 477, 492, 594, 662, 819, 845, 976], "q = (1/2, 1/2, 0)": [106, 128, 162, 170, 176, 223, 228, 287, 308, 334, 348, 381, 397, 415, 462, 512, 637, 793, 814, 879, 958], "q = (1/2, 1/2, 1/2)": [113, 127, 157, 182, 190, 228, 245, 292, 317, 334, 341, 381, 405, 420, 464, 502, 636, 760, 838, 881, 955]}, "dispersion_cm-1": {"(ζ, 0, 0)": {"ζ = 0": [0, 0, 0, 108, 191, 213, 236, 262, 288, 303, 328, 330, 375, 435, 470, 483, 620, 657, 806, 859, 983], "ζ = 1/4*": [-3, 17, 63, 114, 189, 211, 238, 255, 290, 300, 324, 327, 373, 434, 472, 483, 616, 659, 809, 858, 984], "ζ = 1/2*": [21, 51, 111, 136, 186, 207, 238, 247, 295, 295, 314, 321, 371, 428, 479, 483, 606, 663, 814, 855, 983], "ζ = 3/4*": [58, 83, 136, 161, 188, 206, 223, 258, 290, 293, 310, 314, 371, 418, 480, 488, 598, 662, 818, 849, 979], "ζ = 1": [73, 97, 142, 170, 188, 208, 219, 268, 284, 287, 311, 314, 374, 412, 477, 492, 594, 662, 819, 845, 976]}, "(0, ζ, 0)": {"ζ = 0": [0, 0, 0, 164, 174, 214, 231, 262, 285, 303, 323, 364, 375, 404, 469, 559, 634, 773, 790, 852, 951], "ζ = 1/4*": [70, 80, 148, 172, 188, 211, 251, 278, 293, 297, 355, 367, 384, 403, 466, 530, 646, 785, 803, 866, 950], "ζ = 1/2*": [118, 132, 148, 167, 196, 205, 237, 289, 298, 343, 356, 382, 393, 413, 477, 504, 639, 784, 815, 881, 955], "ζ = 3/4*": [113, 132, 156, 186, 195, 214, 236, 281, 288, 298, 334, 349, 377, 388, 486, 513, 588, 741, 816, 859, 968], "ζ = 1": [73, 97, 142, 170, 188, 208, 219, 268, 284, 287, 311, 314, 374, 412, 477, 492, 594, 662, 819, 845, 976]}, "(0, 0, ζ)": {"ζ = 0": [0, 0, 0, 108, 182, 213, 233, 269, 285, 303, 323, 330, 375, 435, 469, 483, 595, 657, 800, 856, 951], "ζ = 1/8*": [22, 25, 47, 111, 183, 212, 232, 265, 291, 298, 319, 334, 375, 435, 468, 482, 595, 657, 801, 857, 952], "ζ = 1/4*": [43, 47, 90, 119, 184, 209, 227, 264, 287, 301, 312, 341, 373, 436, 467, 482, 597, 658, 803, 861, 952], "ζ = 3/8*": [58, 61, 127, 128, 184, 207, 216, 266, 278, 300, 316, 346, 369, 436, 466, 481, 598, 659, 805, 866, 953], "ζ = 1/2": [64, 66, 132, 145, 182, 206, 209, 267, 274, 297, 320, 348, 366, 436, 466, 481, 599, 660, 806, 868, 953]}}, "density_of_states": {"bin_width_cm-1": 100, "percent_of_modes": [4, 18, 20, 20, 10, 6, 4, 3, 9, 5, 0]}, "mean_frequency_cm-1": 405, "mean_frequency_by_element_cm-1": {"V": 317, "Mo": 272, "O": 449}, "debye_temperature_of_the_mean_frequency_K": 776, "widest_gap_cm-1": 69, "branch_groups": [{"branches": 17, "range_cm-1": [0, 647], "kinetic_energy_percent": {"O": 68, "V": 16, "Mo": 16}}, {"branches": 3, "range_cm-1": [656, 881], "kinetic_energy_percent": {"O": 90}}, {"branches": 1, "range_cm-1": [950, 1000], "kinetic_energy_percent": {"O": 77, "V": 22}}], "zero_point_energy_meV_per_atom": 75.2, "vibrational_free_energy_meV_per_atom": {"50 K": 75, "100 K": 74, "200 K": 66, "298 K": 51, "600 K": -29, "1000 K": -189}, "vibrational_entropy_J_per_K_mol_atoms": {"50 K": 1.0, "100 K": 4.0, "200 K": 11.3, "298 K": 17.8, "600 K": 32.2, "1000 K": 44.1}, "isochoric_heat_capacity_J_per_K_mol_atoms": {"50 K": 2.2, "100 K": 7.0, "200 K": 14.2, "298 K": 18.1, "600 K": 22.6, "1000 K": 24.0}, "isochoric_specific_heat_at_298_K_J_per_g_K": 0.557, "mean_on_site_force_constant_N_per_m": {"V": 447, "Mo": 670, "O": 249}, "rms_displacement_along_one_axis_at_298_K_Å": null, "rms_displacement_along_one_axis_at_0_K_Å": null, "rms_displacement_by_axis_at_298_K_Å": null}, "structure": {"cell": {"a": 9.396, "b": 3.748, "c": 6.48, "beta": 131.94}, "sites": [["V", "2a", 0, 0, 0], ["Mo", "2a", 0.1272, 0, 0.675], ["O", "2a", 0.0494, 0, 0.3445], ["O", "2a", 0.2147, 0, 0.1134], ["O", "2a", 0.4149, 0, 0.9339], ["O", "2a", 0.6853, 0, 0.7521], ["O", "2a", 0.916, 0, 0.619]], "relaxed_in": "r²SCAN+U (U = 1 eV on V and 2.7 eV on Mo)", "starting_structure": "a calculated one from the Materials Project"}, "ground_state": {"method": "r²SCAN+U", "program": "dft", "energy_above_hull_meV_per_atom": 64, "magnetic_order": "antiferromagnetic"}, "notes_on_the_results": {"notes": ["No mode is imaginary at the wavevectors that were calculated. Between them the interpolation dips to 31i cm⁻¹ in a few modes, which is probably its own error. Calculated directly at q = (1/8, 1/8, −1/4), where it gave 26i, the lowest mode is 54 cm⁻¹.", "The zone's boundary is listed only where a wave doubles the cell. The softest mode there has 45% of its kinetic energy on Mo, 31% on O and 23% on V.", "The displacements are unsettled and may be far off, and the sums at 50 to 200 K are less sure than the rest, since they rest on the longest waves, which the interpolation makes too soft.", "The forces are those of its calculated antiferromagnetic order at 0 K.", "The dispersion's lines are in the reciprocal axes of the conventional cell, and run from Γ up to the wave that doubles the primitive cell. A point with * is interpolated, which is least sure for the lowest branches, and can make a real mode imaginary. At ζ = 0 the longitudinal modes have their shift for that direction. On a superlattice under 10 Å across, a low mode with * can be off by half or more, as one was in our test of HfVGe. The moments make some equivalent directions unlike. Each line is only one of those, and its indices don't say which. Here the interpolation may well make the lowest modes too soft.", "The remaining notes are on the crystal's structure and ground state.", "The crystal lies 64 meV per atom above another structure of this formula, one from our own calculations in space group P4/n.", "Another structure of this formula, one from the Materials Project in space group P4/n, lies 45 meV per atom below the crystal."]}, "run_times": {"this_property": ["r²SCAN+U single point, 212 runs (spin-polarised): from 15 s (14 atoms, 180 k-points) to 8.8 min (112 atoms, 24 k-points) on 16 vCPUs (AMD EPYC), summing to 3.5 h.", "PBEsol+U single point, 4 runs (14 atoms, spin-polarised): from 10 s (40 k-points, light settings) to 16 s (60 k-points) on 4 vCPUs (AMD EPYC), summing to 51 s.", "PBEsol+U single point (14 atoms, 270 k-points, spin-polarised): 23 s on 16 vCPUs (AMD EPYC).", "PBEsol+U search for the lowest filling of the orbitals, 2 runs (14 atoms, 18 k-points, spin-polarised, light settings): 7 s each on 4 vCPUs (AMD EPYC).", "PBEsol+U relaxation (14 atoms, 60 k-points, spin-polarised, 8 steps): 17 s on 16 vCPUs (AMD EPYC).", "PBEsol+U single point with band energies, 2 runs (14 atoms, 270 k-points, spin-polarised): 22 s (bands at 30 k-points) and 35 s (bands at 203 k-points) on 16 vCPUs (AMD EPYC).", "PBEsol+U DFPT permittivity and Born charges with their ground state (14 atoms, 144 k-points, 288-point k-mesh for the field's response in a reduced basis, 960-point k-mesh for the sum of the electric susceptibility, spin-polarised): 7.2 min on 16 vCPUs (AMD EPYC).", "phonopy, phonon spectrum and thermal properties from given force constants (7 atoms): 4 s on 4 vCPUs (AMD EPYC).", "phonopy, phonon density of states from given force constants (7 atoms): 3 s on 4 vCPUs (AMD EPYC).", "phonopy, phonon dispersion from given force constants (7 atoms): 2 s on 4 vCPUs (AMD EPYC).", "Together these used 58 vCPU-hours."]}}